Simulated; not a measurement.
{"formula": "Mg5NiO6", "space_group": "C2/m", "property": "lattice thermal conductivity", "of": {"temperature_K": 300}, "method": {"name": "the phonons' Boltzmann equation with three-phonon, four-phonon and isotope scattering but none by spins, and wave-like tunnelling between branches, on forces from r²SCAN+U", "program": "The DFT code, phono3py 4.13 and FourPhonon 1.3, with our own scripts for the force constants", "known_error": "In our test of r²SCAN near 300 K on 44 crystals that are bonded in three dimensions, it lay typically 13% above single crystals' measured values and 50% above polycrystals', and one in ten was off by a factor of 2. None of those was a metal or a magnet, or held hydrogen."}, "notes": ["The crystal is taken as perfectly ordered, and any mixing of its elements on one kind of site, as in a solid solution, would usually lower the conductivity, and greatly if their masses differ widely.", "The conductivity is a mean over directions, for the perfect lattice as it is at 0 K, whether or not that survives to this temperature.", "The force constants were fitted to the forces in 58 randomly displaced supercells, with Born charges found by perturbation theory with PBEsol+U, on the crystal as relaxed in that, with a U of 6.2 eV on Ni.", "The forces are those of the antiferromagnetic state that was calculated, at 0 K. Heat that the spins carry is left out, and so is their scattering of phonons. That scattering would lower the lattice's part, above all where the spins are disordered. In our test at 300 K, MnF₂, MnO and MnTe, and NiO and Fe₂O₃ with a U, came out at 0.7 to 1.4 times their measured conductivities, but Cr₂O₃ at 3.4 times.", "The strongest bonds set the cubic forces' share, which says little of a loosely held atom.", "The carriers' medians are weighted by the heat that each mode carries, and that of the free path needn't be the product of the other two. These medians follow whichever modes still carry the heat, so more scattering can raise them.", "Branches are counted from the lowest at each wavevector.", "The phonons' mesh has 810 wavevectors, and a listed mode's share of the heat is that of all its equivalent wavevectors together. The modes nearest Γ also stand for the longer waves that the mesh misses, so their shares, and those of the lowest frequencies, depend on the mesh.", "Tunnelling between branches is in the conductivity, and is left out of the shares of the heat and of the medians.", "The grains' walls are taken to scatter every phonon. The values by axis within one grain have the bulk crystal's tunnelling.", "This cell is nearly made up of copies of a smaller one, whose branches it folds together, so tunnelling's share isn't settled. In our test, on structures that a learned potential relaxed and with its forces, practically pure MgO, Si and AlN in cells of 16 to 64 atoms got 11 to 25% less conductivity than in their own cells, and up to 22% of it counted as tunnelling, against under 1%.", "An element's sites are numbered in the order in which the structure lists them.", "The heat capacity and the diffusivity too are the vibrations' alone.", "Wavevectors q are in the reciprocal axes of the conventional cell.", "The remaining notes are on the crystal's structure and ground state.", "In our tests on oxides of divalent Mn or Ni, the gap in r²SCAN with a U was mostly too narrow, by up to 1.8 eV.", "r²SCAN+U can choose the wrong magnetic order, or give one to a crystal that really has none."], "values": {"conductivity_W_per_m_K": 27, "conductivity_by_axis_W_per_m_K": {"a": 28, "b": 26, "c": 27}, "principal_conductivities_W_per_m_K": [26, 26, 28], "isotopically_pure_conductivity_W_per_m_K": 28, "conductivity_in_100_nm_grains_W_per_m_K": 14, "conductivity_by_axis_within_one_100_nm_grain_W_per_m_K": {"a": 14, "b": 13, "c": 14}, "frequency_below_which_heat_is_carried_in_100_nm_grains_cm-1": {"50%": 177, "90%": 422}, "percent_of_heat_by_the_lowest_three_branches_in_100_nm_grains": 56, "lattice_thermal_diffusivity_mm2_per_s": 8.0, "isochoric_heat_capacity_MJ_per_m3_K": 3.34, "heat_carriers": {"median_free_path_nm": 97, "median_speed_km_per_s": 5.4, "median_lifetime_ps": 16, "percent_of_heat_capacity_that_carries_half_the_heat": 0.52}, "frequency_below_which_heat_is_carried_cm-1": {"50%": 106, "90%": 353}, "percent_of_heat_by_frequency_cm-1": {"0 to 50": 7, "50 to 100": 41, "100 to 150": 18, "150 to 200": 10, "200 to 250": 2, "250 to 300": 4, "300 to 350": 7, "350 to 400": 4, "400 to 450": 3, "over 450": 4}, "percent_of_heat_by_branch": {"1": 15, "2": 42, "3": 19, "4": 1, "5": 1, "6": 1, "7 to 36": 21}, "modes_that_carry_the_most_heat": [{"branch": 2, "at": "q = (0, 1/5, 0)", "equivalent_wavevectors": 2, "frequency_cm-1": 44, "speed_km_per_s": 5.8, "lifetime_ps": 250, "percent_of_heat": 5.5}, {"branch": 2, "at": "q = (1/9, 1/5, 0)", "equivalent_wavevectors": 4, "frequency_cm-1": 62, "speed_km_per_s": 5.7, "lifetime_ps": 110, "percent_of_heat": 4.0}, {"branch": 2, "at": "q = (0, 1/5, 1/9)", "equivalent_wavevectors": 4, "frequency_cm-1": 63, "speed_km_per_s": 5.8, "lifetime_ps": 110, "percent_of_heat": 3.9}, {"branch": 1, "at": "q = (1/9, 0, −1/9)", "equivalent_wavevectors": 2, "frequency_cm-1": 51, "speed_km_per_s": 5.7, "lifetime_ps": 180, "percent_of_heat": 3.8}, {"branch": 2, "at": "q = (1/9, 0, −1/9)", "equivalent_wavevectors": 2, "frequency_cm-1": 51, "speed_km_per_s": 5.7, "lifetime_ps": 170, "percent_of_heat": 3.7}, {"branch": 3, "at": "q = (0, 0, 1/9)", "equivalent_wavevectors": 2, "frequency_cm-1": 72, "speed_km_per_s": 9.2, "lifetime_ps": 64, "percent_of_heat": 3.4}, {"branch": 3, "at": "q = (1/9, 0, 0)", "equivalent_wavevectors": 2, "frequency_cm-1": 72, "speed_km_per_s": 9.2, "lifetime_ps": 61, "percent_of_heat": 3.3}, {"branch": 3, "at": "q = (0, 1/5, 0)", "equivalent_wavevectors": 2, "frequency_cm-1": 69, "speed_km_per_s": 9.1, "lifetime_ps": 40, "percent_of_heat": 2.1}], "heat_capacity_weighted_anharmonic_linewidth_percent_of_frequency": 0.82, "cubic_forces_at_classical_thermal_displacements_percent_of_harmonic": 13, "four_phonon_percent_of_heat_carrying_phonons_scattering": 6, "tunnelling_percent_of_conductivity": null}, "structure": {"cell": {"a": 5.143, "b": 8.908, "c": 5.142, "beta": 109.47}, "sites": [["Mg", "2a", 0, 0, 0], ["Mg", "4g", 0, 0.3349, 0], ["Mg", "4h", 0, 0.1669, 0.5], ["Ni", "2d", 0, 0.5, 0.5], ["O", "4i", 0.2484, 0, 0.7515], ["O", "8j", 0.2485, 0.1676, 0.2486]], "relaxed_in": "r²SCAN+U (U = 2.4 eV on Ni)", "starting_structure": "a calculated one from the Alexandria database"}, "ground_state": {"method": "r²SCAN+U", "program": "dft", "energy_above_hull_meV_per_atom": 4, "magnetic_order": "antiferromagnetic"}, "notes_on_the_results": {"notes": ["The direction of the lowest principal value lies 33° from the normal to a and b.", "The conductivity would be 7% higher without four-phonon scattering, and unchanged in the relaxation-time approximation.", "Our own correction for the longest sound waves, which phono3py's mesh samples poorly, gives 15% of the conductivity.", "Tunnelling isn't calculated again for the mean values without four-phonon scattering, with one isotope of each element and in grains, but is held at 0.82 W/(m K).", "By the fitted force constants, the lowest optical mode at Γ is 237 cm⁻¹, with 67% of its kinetic energy on Ni and 29% on Mg (16% on Mg2 and 13% on Mg3); and the lowest mode of the waves that double the cell, at q = (0, 0, 1/2), is 161 cm⁻¹, moving the atoms mostly along b, with 55% of its kinetic energy on Ni, 26% on Mg (26% on Mg3) and 19% on O (13% on O2).", "A separate calculation of its harmonic spectrum, by frozen waves, found no imaginary mode at its own wavevectors."]}, "run_times": {"this_property": ["Drawing of randomly displaced supercells: 4 s on 4 vCPUs (AMD EPYC).", "r²SCAN+U single point, 62 runs (spin-polarised): from 14 s (72 atoms, 6 k-points) to 62 s (120 atoms, 2×2×2 k-mesh) on 16 vCPUs (AMD EPYC), summing to 35 min.", "PBEsol+U single point (24 atoms, 45 k-points, spin-polarised): 13 s on 4 vCPUs (AMD EPYC).", "PBEsol+U single point (24 atoms, 196 k-points, spin-polarised): 15 s on 16 vCPUs (AMD EPYC).", "PBEsol+U relaxation (24 atoms, 45 k-points, spin-polarised, 5 steps): 9 s on 16 vCPUs (AMD EPYC).", "PBEsol+U single point with band energies, 3 runs (24 atoms, 196 k-points, spin-polarised): from 16 s (bands at 44 k-points) to 26 s (bands at 74 k-points) on 16 vCPUs (AMD EPYC), summing to 62 s.", "PBEsol+U DFPT permittivity and Born charges with their ground state (24 atoms, 45 k-points, 96-point k-mesh for the field's response in a reduced basis, spin-polarised): 3.3 min on 16 vCPUs (AMD EPYC).", "phono3py and FourPhonon, phonon Boltzmann transport with three-phonon scattering and randomly sampled four-phonon processes, after a fit of force constants to given forces (12 atoms, 810 three-phonon q-points): 5.0 min on 16 vCPUs (AMD EPYC).", "Together these used 12 vCPU-hours."]}}